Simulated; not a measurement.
{"formula": "Cd4Te3Se", "space_group": "Pmm2", "property": "point defect", "of": {"defect": "Se on Te's site", "site": ["Te", "2g", 0, 0.2581, 0.7595]}, "method": {"name": "r²SCAN+rVV10 supercell at one k-point, searched from several starting structures in PBEsol, corrected for its size, and set against HSE06's band edges", "program": "VASP 6.6.1, with our DFT code for the band edges and the permittivity, and pydefect 0.10.1 for the correction", "known_error": "This sort of defect wasn't checked systematically, but donors' levels deeper than 0.1 eV were 0.4 eV from measured ones on average, and anion vacancies' 0.6 eV; formation energies were 0.5 eV off for Schottky and Frenkel pairs, nearly all in halides, and a like calculation of neutral oxygen vacancies was 0.8 eV off."}, "notes": ["Charges from +2 to −2 were calculated, in a supercell of 48 atoms whose images lie 11.1 Å apart. There, at one mean-value k-point, away from Γ, VASP relaxed 16 defect structures with PBEsol, and then, with r²SCAN+rVV10, the best at each charge that the defect held. A relaxation stops, often at its first step in the second functional, once it is predicted to gain under 4 meV more in the first or 8 meV in the second, and that gain is counted. One that runs out of steps may have up to 50 meV left. The size correction (after Kumagai and Oba) uses a static permittivity of 10.4 to 10.5 by axis. Of two sites it is on the one that is lowest at a charge of 0, by 0.03 eV in PBEsol. Its other charges were started only there, and on another site its levels may differ.", "An electron that might trap itself beside it wasn't sought. Only the nearest neighbours are listed, so longer bonds may be left out.", "The remaining notes are on the crystal's structure and ground state.", "Without spin–orbit coupling, a narrow gap in r²SCAN+rVV10 of a compound of Sb, Te, Hg or Tl can be too wide as well as too narrow.", "With spin–orbit coupling a gap in r²SCAN+rVV10 is usually too narrow, so it needn't be nearer the real one than the gap without."], "caution": "Some of these results are doubtful; see the notes after them.", "values": {"host_band_gap_eV": 1.39, "stable_charges": [0], "transition_levels": [], "formation_energy_with_fermi_level_at_valence_band_top_eV": {"0": 0.04}, "formation_energy_with_fermi_level_in_mid_gap_eV": 0.04, "growth_for_these_energies": {"favours_the_defect": "most", "chemical_potentials_from_elements_at_0_K_eV": {"Se": -0.42, "Te": 0.0}, "in_equilibrium_with": ["the phases into which the crystal would decompose, in its place", "solid CdSe from the Materials Project", "solid CdTe from the Materials Project"]}}, "structure": {"cell": {"a": 4.538, "b": 9.084, "c": 6.394}, "sites": [["Cd", "1a", 0, 0, 0], ["Cd", "1b", 0, 0.5, 0.0353], ["Cd", "2h", 0.5, 0.2618, 0.5], ["Te", "1c", 0.5, 0, 0.2603], ["Te", "2g", 0, 0.2581, 0.7595], ["Se", "1d", 0.5, 0.5, 0.2581]], "relaxed_in": "r²SCAN+rVV10", "starting_structure": "a calculated one from the Materials Project"}, "ground_state": {"method": "r²SCAN+rVV10", "program": "our DFT code", "energy_above_hull_meV_per_atom": 8, "magnetic_order": "none"}, "notes_on_the_results": {"notes": ["Aligned by the mean electrostatic potential, HSE06's valence-band top lies 0.22 eV below r²SCAN+rVV10's, and its conduction-band bottom 0.20 eV above r²SCAN+rVV10's, whose gap is 0.97 eV with the supercell's settings. These values leave out spin–orbit coupling, which narrows the ground state's gap by 0.21 eV. Unless it is said below, a deep level stays put while those edges move, so its depth changes by that edge's shift.", "The defect is neutral at every Fermi level, with no level in the gap.", "At a charge of 0, it has 4 Cd at 2.68 Å, where Te had 4 Cd at 2.81 Å.", "These energies put the crystal 8 meV per atom above its competing phases of other formulas, which is within the functional's error, so it is taken as level with them, which narrows the chemical potentials' range or fixes them.", "With the Fermi level at the valence-band top, the formation energy is 1.48 eV at a charge of +2. By these runs that charge is never stable, and in a larger cell the defect may not keep it."]}, "run_times": {"this_property": ["Our DFT code, r²SCAN single point, 2 runs (8 atoms): 12 s (36 k-points) and 19 s (140 k-points) on 4 vCPUs.", "Our DFT code, r²SCAN single point with band energies, 3 runs (8 atoms): from 8 s (36 k-points, bands at 4 k-points) to 22 s (36 k-points, bands at 78 k-points) on 4 vCPUs, summing to 50 s.", "Our DFT code, HSE06 single point with band energies (8 atoms, 72 k-points, bands at 1 k-point): 98 s on 16 vCPUs (AMD EPYC).", "Our DFT code, r²SCAN DFPT Γ-point phonons, permittivity and Born charges with their ground state (8 atoms, 96 k-points, 350-point k-mesh for the density and further k-points of its own for the field's response): 18 min on 4 vCPUs (Intel Xeon 6975P-C).", "pydefect, finite-size charge corrections, 13 runs: 2 s each on 4 vCPUs (AMD EPYC), summing to 26 s.", "Its runs, timed or not, include those on the perfect crystal, and any on an element, but not those behind its hull of competing phases."]}}